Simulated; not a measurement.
{"formula": "Na2Pd6P", "space_group": "Fm-3m", "property": "orbital make-up of the electronic states", "method": {"name": "r²SCAN, with Löwdin's projections of the states", "program": "our DFT code", "known_error": "In our tests on 61 crystals, our DFT code and VASP agreed within 0.05 eV on a centre and 1 point on a share nine times in ten, but another choice of orbitals often changes a share by 10 to 60% of itself, and typically moves a centre by 0.1 eV, or by 0.3 for an early metal's d and 0.7 for a metal's p."}, "notes": ["Our DFT code projects the states on free atoms' orbitals, made orthogonal by Löwdin's method, and our own script averages over energy, so counts and shares are approximate.", "A shell's centre is the mean energy of the middle 80% of its filled states, over all its element's atoms, and its marks are the means around their 10% and 90% points. Its count includes its share of the bonds, so a formally empty shell has one too.", "Energies are from the Fermi level, and states are counted down to −12 eV, or −17 for P 3p. A shell may have gaps between its marks, so its centre is a mean and needn't be a level. Weight in a distant band can pull a mark far out, and the centre too.", "Densities of states are of both spins, and are converged to about 5%, except beside narrow peaks and in dips. Those at the Fermi level are averaged over about 0.1 eV, so beside a steep edge they take in its tail.", "The rest of the states lies in shells that aren't named, such as most elements' outer s, or in no orbital, as between the atoms. Most metals' empty p shells aren't projected on, so their neighbours' counts and shares take in part of that weight."], "values": {"filled_shells": {"Pd 4d": {"electrons_per_atom": 9.3, "centre_eV": -2.55, "lower_mark_eV": -4.3, "upper_mark_eV": -1.1}, "P 3p": {"electrons_per_atom": 3.3, "centre_eV": -5.36, "lower_mark_eV": -6.5, "upper_mark_eV": -1.0}}, "states_at_the_fermi_level_per_eV_per_atom": 0.25, "mean_states_per_eV_per_atom_in_ranges_from_the_fermi_level": {"−1.5 to 0 eV": 0.97, "−0.3 to 0 eV": 0.3, "0 to 0.3 eV": 0.21, "0 to 1.5 eV": 0.23}, "shares_at_the_fermi_level_percent": {"Pd 4d": 48, "P 3p": 17, "the rest": 35}, "states_at_the_fermi_level_per_eV_per_atom_of_its_element": {"Pd 4d": 0.18, "P 3p": 0.38}}, "structure": {"cell": {"a": 8.387}, "sites": [["Na", "8c", 0.25, 0.25, 0.25], ["Pd", "24e", 0.2664, 0, 0], ["P", "4a", 0, 0, 0]], "relaxed_in": "r²SCAN", "starting_structure": "a calculated one from the Alexandria database"}, "ground_state": {"method": "r²SCAN", "program": "our DFT code", "energy_above_hull_meV_per_atom": 0, "magnetic_order": "none"}, "notes_on_the_results": {"notes": ["Within 1.5 eV of the Fermi level the density of states, per eV and atom and averaged over about 0.1 eV, is highest (2.44) at the lower end of that range. Within 1.5 eV of the Fermi level it is lowest (0.015) at +1.20 eV."]}, "run_times": {"this_property": ["Our DFT code, r²SCAN single point with density of states (9 atoms, 8×8×8 k-mesh, 14×14×14 k-mesh for the density of states): 47 s on 4 vCPUs (Intel Xeon)."]}}